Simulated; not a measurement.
{"material": "amorphous Si₆₈Ca₂₆Mg₆ oxide", "family": "silicate glasses and oxynitrides", "design": {"base": "Si", "second": "Mg", "second_percent": 6, "third": "Ca", "third_percent": 26, "fourth": null, "fourth_percent": 0, "nitrogen": 0}, "nominal_atomic_percent": {"Ca": 9.7, "Mg": 2.24, "O": 62.69, "Si": 25.37}, "method": "One cell of this glass, which learned potentials quenched from the melt and DFT then relaxed. One cell's values scatter about the glass's. Springs kept the hot anions from pairing. So fast a quench leaves more disorder than a real glass has, and the composition may really crystallise or unmix. VASP then calculated the cells in r²SCAN+rVV10 at one k-point, without spin. A learned potential proposes how the ions follow a strain or a field, and directions in which it slides are pinned. That can leave one cell's modulus a fifth too high. The moduli are Voigt's averages, an upper bound. Neighbours are counted within 1.32 times the cation's usual distance to its three nearest anions, and their means are over the cations. The mean bond length averages each kind of bond's median. The formation energy is from the elements' crystals and molecules, with no correction. The electrons' responses are plain r²SCAN's. The spectrum is of independent electrons on a finer mesh, with the empty bands raised by HSE06's shift. Tauc's line is fitted where α is 30,000 to 200,000 per cm, and no gap is given where it ends well below the cells' lowest transitions. The index is at 633 nm, from ε∞ in a finite field, with that spectrum's dispersion.", "check_against_measurements": {"summary": "Against measurements on dense films and bulk glasses of oxides and oxynitrides, this method's mean error, and its root-mean-square error in a change, were: density 1% low and 5% (45 cases); Young's modulus 18% low and 21% (29 cases); index 1% high and 3% (34 cases); dielectric constant κ 3% low and 37% (76 cases); Tauc gap 13% low and 23% (31 cases, and 1 with no value). Over amorphous materials of all sorts, they were 1% high and 2% for 50 bond lengths, and 1% high and 13% for 53 coordination numbers. No formation energy or thermal conductivity was compared.", "properties": {"density": {"bar": "met", "least_change_taken_as_resolved": "12%"}, "Young's modulus": {"bar": "missed, with an error in a change of 21% (23% among films), against a bar of 11% and 64% for predicting no change", "least_change_taken_as_resolved": "26%"}, "refractive index": {"bar": "missed, with an error in a change of 4.1% among films, against a bar of 3.5% and 19% for predicting no change", "least_change_taken_as_resolved": "7%"}, "dielectric constant κ": {"bar": "missed, with an error in a change of 37% (45% among films), against a bar of 15% and 90% for predicting no change", "least_change_taken_as_resolved": "57%"}, "Tauc gap": {"bar": "missed, with an error in a change of 23%, against a bar of 9% and 39% for predicting no change", "least_change_taken_as_resolved": "26%"}, "mean bond length": {"bar": "missed, with an error in a change of 2.7% among films, against a bar of 2% and 22% for predicting no change", "least_change_taken_as_resolved": "4%"}, "mean coordination number": {"bar": "missed, with an error in a change of 13% (15% among films), against a bar of 10% and 69% for predicting no change", "least_change_taken_as_resolved": "17%"}}}, "atoms_in_the_cell": {"Ca": 10, "Mg": 2, "O": 64, "Si": 26}, "density_g_per_cm3": 2.727, "youngs_modulus_gpa": 75.797, "mean_coordination": 4.632, "mean_bond_length_angstrom": 1.916, "formation_energy_ev_per_atom": -3.063, "static_dielectric_constant": 7.566, "refractive_index": 1.601, "tauc_gap_ev": 6.183, "bulk_modulus_gpa": 49.666, "shear_modulus_gpa": 30.425, "electronic_dielectric_constant": 2.526, "hse06_gap_between_levels_at_gamma_ev": 5.286, "failures": [], "structure_from_the_learned_potential": {"cubic_cell_side_angstrom": 11.103, "positions_angstrom": {"Ca": [[10.995, 7.902, 2.287], [5.268, 0.565, 9.794], [0.909, 4.432, 5.276], [1.946, 2.377, 9.012], [7.376, 2.821, 7.851], [2.213, 10.916, 1.528], [9.474, 7.999, 7.747], [1.776, 9.974, 5.964], [10.636, 4.31, 2.067], [8.75, 0.901, 1.38]], "Mg": [[4.649, 9.398, 4.33], [9.275, 5.287, 5.507]], "O": [[3.844, 2.829, 5.335], [3.832, 1.865, 2.79], [3.643, 8.176, 5.566], [3.636, 4.164, 1.419], [4.142, 3.698, 8.113], [10.763, 10.911, 0.843], [9.91, 10.925, 7.183], [7.206, 3.638, 1.097], [8.19, 7.971, 9.756], [4.388, 9.774, 2.464], [10.286, 6.074, 0.886], [6.047, 7.682, 7.339], [10.555, 1.494, 9.229], [6.479, 9.767, 8.985], [6.494, 9.023, 4.439], [4.023, 10.502, 0.041], [0.164, 8.299, 6.584], [8.486, 7.964, 2.99], [0.782, 8.819, 4.151], [1.579, 4.352, 3.096], [9.955, 2.736, 0.48], [2.139, 6.335, 1.515], [10.102, 8.386, 0.197], [9.884, 6.277, 9.43], [10.76, 9.956, 9.358], [0.281, 3.947, 9.559], [3.642, 5.307, 6.135], [5.524, 1.453, 7.634], [1.364, 0.354, 7.875], [4.092, 8.738, 8.72], [10.404, 6.56, 4.498], [9.096, 3.74, 9.095], [2.49, 7.02, 7.628], [5.971, 4.18, 9.921], [8.105, 10.579, 2.812], [10.194, 3.696, 4.313], [5.441, 0.902, 4.895], [8.514, 10.372, 10.685], [1.652, 8.836, 1.174], [8.176, 3.443, 5.828], [3.844, 5.793, 3.466], [6.255, 5.105, 7.567], [4.385, 6.154, 9.225], [2.216, 7.352, 10.156], [6.334, 9.275, 0.446], [8.201, 6.548, 6.492], [2.974, 0.232, 4.655], [6.154, 6.671, 2.601], [5.212, 10.144, 6.746], [10.51, 5.06, 7.129], [5.071, 2.257, 0.431], [2.509, 1.929, 0.385], [7.175, 1.877, 10.163], [1.631, 6.55, 5.242], [9.546, 1.199, 4.983], [5.942, 6.125, 5.152], [8.913, 9.648, 5.133], [8.28, 5.239, 2.874], [1.915, 3.362, 6.981], [7.53, 0.461, 6.448], [4.148, 7.881, 0.65], [7.912, 6.719, 0.669], [5.935, 4.173, 3.404], [8.133, 2.601, 3.241]], "Si": [[4.747, 9.384, 0.961], [3.956, 1.465, 4.396], [6.402, 3.017, 10.961], [10.286, 4.89, 8.676], [8.999, 2.695, 4.676], [9.358, 6.929, 10.939], [7.738, 6.724, 2.265], [2.975, 6.825, 6.082], [2.773, 5.14, 2.408], [5.428, 5.715, 3.689], [10.135, 9.942, 10.874], [7.37, 9.235, 10.313], [5.454, 9.035, 7.903], [3.285, 7.331, 8.975], [10.979, 0.135, 8.376], [6.637, 6.391, 6.574], [0.336, 7.622, 5.134], [3.407, 3.756, 6.605], [5.137, 4.853, 8.726], [10.167, 2.862, 10.038], [7.885, 9.357, 3.785], [8.972, 11.07, 5.864], [7.339, 3.902, 2.675], [5.894, 0.5, 6.409], [2.542, 7.65, 0.631], [3.676, 2.55, 1.286]]}}, "structure_relaxed_by_dft": {"cubic_cell_side_angstrom": 11.03, "positions_angstrom": {"Ca": [[10.942, 7.796, 2.272], [5.099, 0.562, 9.623], [1.033, 4.25, 5.254], [1.871, 2.327, 9.04], [7.273, 2.791, 7.757], [2.112, 10.934, 1.715], [9.442, 8.047, 7.674], [1.739, 10.012, 5.817], [10.596, 4.27, 2.033], [8.637, 0.902, 1.436]], "Mg": [[4.757, 9.102, 4.29], [9.311, 5.262, 5.479]], "O": [[3.859, 2.871, 5.273], [3.865, 1.96, 2.673], [3.643, 8.075, 5.526], [3.597, 4.24, 1.316], [4.274, 3.675, 8.133], [10.667, 10.884, 0.932], [9.686, 10.78, 7.247], [7.095, 3.286, 1.161], [8.137, 7.972, 9.678], [4.414, 9.729, 2.531], [10.209, 6.021, 0.837], [6.032, 7.637, 7.294], [10.466, 1.486, 9.185], [6.445, 9.763, 8.877], [6.573, 8.789, 4.507], [3.953, 10.539, 0.123], [0.213, 8.272, 6.513], [8.467, 7.836, 2.902], [0.87, 8.737, 4.085], [1.605, 4.278, 3.054], [9.8, 2.724, 0.494], [2.088, 6.399, 1.609], [9.988, 8.351, 0.253], [9.821, 6.276, 9.316], [10.745, 9.891, 9.366], [0.259, 3.934, 9.543], [3.674, 5.261, 6.181], [5.421, 1.441, 7.443], [1.286, 0.347, 7.754], [4.061, 8.719, 8.691], [10.351, 6.546, 4.406], [9.009, 3.735, 9.006], [2.459, 6.972, 7.612], [6.048, 4.313, 9.98], [8.029, 10.451, 2.833], [10.19, 3.664, 4.291], [5.185, 0.751, 4.752], [8.475, 10.375, 10.608], [1.612, 8.874, 1.168], [8.18, 3.432, 5.822], [3.836, 5.729, 3.483], [6.318, 5.112, 7.573], [4.382, 6.165, 9.205], [2.176, 7.314, 10.13], [6.277, 9.292, 0.419], [8.235, 6.543, 6.445], [2.56, 0.553, 4.423], [6.125, 6.56, 2.58], [5.116, 10.038, 6.644], [10.536, 4.974, 7.06], [4.859, 2.306, 0.197], [2.309, 1.995, 0.422], [7.009, 1.849, 9.946], [1.63, 6.43, 5.232], [9.599, 1.171, 5.044], [5.962, 6.023, 5.14], [8.966, 9.523, 5.084], [8.235, 5.095, 2.764], [2.018, 3.276, 7.043], [7.407, 0.419, 6.199], [4.112, 7.899, 0.674], [7.82, 6.606, 0.59], [5.903, 4.067, 3.417], [8.114, 2.491, 3.306]], "Si": [[4.707, 9.405, 0.994], [3.803, 1.541, 4.271], [6.301, 2.967, 10.834], [10.229, 4.87, 8.602], [9.018, 2.655, 4.7], [9.274, 6.9, 10.823], [7.699, 6.595, 2.188], [2.961, 6.746, 6.079], [2.76, 5.145, 2.393], [5.42, 5.613, 3.691], [10.081, 9.907, 10.867], [7.324, 9.252, 10.222], [5.411, 8.982, 7.837], [3.251, 7.31, 8.951], [10.859, 0.117, 8.336], [6.672, 6.364, 6.539], [0.388, 7.555, 5.079], [3.498, 3.702, 6.643], [5.201, 4.892, 8.742], [10.048, 2.855, 9.982], [7.908, 9.189, 3.774], [8.909, 10.95, 5.816], [7.291, 3.748, 2.682], [5.773, 0.46, 6.24], [2.505, 7.676, 0.663], [3.567, 2.616, 1.191]]}}, "run_times": ["melt and quench on the learned potential PET-MAD-S 1.6 (with VASP's single points, to correct its pressure), 6 runs (99 to 102 atoms): 6,705 to 8,545 s each on 4 vCPUs (AMD EPYC).", "r²SCAN+rVV10 relaxation in VASP, 6 runs (99 to 102 atoms): 300 to 1,084 s each on 16 vCPUs (AMD EPYC, Intel Xeon).", "r²SCAN response to a field in VASP, 4 runs (99 to 102 atoms): 829 to 2,389 s each on 16 vCPUs (AMD EPYC).", "r²SCAN response to a field in VASP (again, by damped steps, as the Born charges had missed their sum rule), 3 runs (99 to 102 atoms): 1,823 to 2,683 s each on 16 vCPUs (AMD EPYC).", "r²SCAN+rVV10 force constants in VASP, 4 runs (99 to 102 atoms): 527 to 805 s each on 16 vCPUs (AMD EPYC, Intel Xeon).", "r²SCAN+rVV10 elastic constants in VASP, 5 runs (99 to 102 atoms): 878 to 1,058 s each on 16 vCPUs (AMD EPYC, Intel Xeon).", "HSE06 levels in VASP, 4 runs (99 to 102 atoms): 174 to 400 s each on 16 vCPUs (AMD EPYC, Intel Xeon).", "r²SCAN optical spectrum in VASP, 4 runs (99 to 102 atoms): 427 to 696 s each on 16 vCPUs (AMD EPYC, Intel Xeon).", "r²SCAN+rVV10 elastic constants in VASP, with no result: 1,236 s on 16 vCPUs (AMD EPYC)."]}